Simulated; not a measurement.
{"formula": "CoAsS", "space_group": "Pmn2_1", "property": "point defect", "of": {"defect": "interstitial H"}, "method": {"name": "HSE06 supercell at one k-point, with the atoms held where r²SCAN left them after a search in PBEsol, and corrected for its size", "program": "VASP 6.6.1, with our DFT code for the band gap and the permittivities, our DFT code for the step to the valence-band top, and pydefect 0.10.1 for the correction", "known_error": "Hydrogen's levels were 0.09 eV from measured ones on average in eight semiconductors; those tests had no host whose gap r²SCAN closes. Any check of this hybrid's levels against measurement, here or in the notes, used r²SCAN's step from the supercell's highest filled level to the valence-band top. None was repeated with the hybrid's own step, which is used here. That step is calculated in our DFT code, and is taken to be the same in VASP."}, "notes": ["Only its likeliest places were calculated, so a lower one may have been missed. Only the nearest neighbours are listed, so longer bonds may be left out.", "HSE06 may make the gap of a non-magnetic compound of Co far too wide, as it does pyrite's by over 1 eV, so levels may lie nearer one edge or both than is given."], "caution": "The crystal's structure or ground state is in some doubt; see the notes after the results.", "structure": {"cell": {"a": 3.467, "b": 4.585, "c": 5.546}, "sites": [["Co", "2a", 0, 0.2388, 0], ["As", "2a", 0, 0.4585, 0.3758], ["S", "2a", 0, 0.0512, 0.6258]], "relaxed_in": "r²SCAN", "starting_structure": "a measured one from the Crystallography Open Database"}, "values": {"host_band_gap_eV": 0.82, "stable_charges": [1, 0], "transition_levels": [{"charges": "+1/0", "above_valence_band_eV": 0.37, "below_conduction_band_eV": 0.44}]}, "ground_state": {"method": "r²SCAN", "program": "our DFT code", "energy_above_hull_meV_per_atom": 0, "magnetic_order": "none"}, "notes_on_the_results": {"notes": ["Charges from +1 to −1 were calculated, in a supercell of 60 atoms whose images lie 10.0 Å apart. There, at one mean-value k-point, away from Γ, VASP relaxed eleven defect structures with PBEsol, and then, with r²SCAN, the best at each charge that the defect held. A relaxation stops, often at its first step in the second functional, once it is predicted to gain under 4 meV more in the first or 8 meV in the second, and that gain is counted. One that runs out of steps may have up to 50 meV left. The size correction (after Kumagai and Oba) uses a static permittivity of 20 to 23 by axis. That permittivity may not be converged.", "VASP then ran HSE06 on two of the defect's structures and on the perfect cell, with the atoms held. Those are the states that were stable in r²SCAN or might become so, and the hybrid hasn't tested any other charge. The valence-band top is the perfect cell's highest level, moved by HSE06's own step from its k-point to the true top, and the gap of 0.8 eV is HSE06's by our DFT code. The step from the perfect cell's highest filled level to the valence-band top is 0.74 eV, by two HSE06 runs in our DFT code on r²SCAN's structures: the perfect supercell at its one k-point, and the crystal's own cell on a k-mesh. Having only one k-point shifts that level, usually downwards through the exact exchange, and counting the step from it cancels that error.", "As the Fermi level rises through the gap, the defect's charge goes from +1 to 0. (+1/0) lies 0.37 eV above the valence-band top and 0.44 eV below the conduction-band bottom. No negative state was found to be stable in the gap.", "Counting from the valence-band top, the study from r²SCAN's energies, in the same gap, has (+1/0) shallow, about 0.023 eV from the conduction-band bottom by a hydrogen-like model.", "At a charge of +1, it has 1 Co at 1.48 Å. At a charge of 0, with one unpaired electron and 49% of the atoms' spin on one Co, it has 1 Co at 1.49 Å.", "The remaining notes are on the crystal's structure and ground state.", "The crystal's relaxation began in space group P2_1 with 6 atoms in the primitive cell, and ended within 0.03 Å of the higher symmetry of space group Pmn2_1.", "In r²SCAN, a gap as narrow as this crystal's is often half the real one, or less."]}, "run_times": {"this_property": ["Our DFT code, r²SCAN single point (6 atoms, 96 k-points): 7 s on 4 vCPUs (AMD EPYC).", "Our DFT code, HSE06 single point with band energies (6 atoms, 192 k-points, bands at 5 k-points): 79 s on 16 vCPUs (AMD EPYC).", "Our DFT code, HSE06 single point (6 atoms, 192 k-points): 46 s on 16 vCPUs (AMD EPYC).", "Our DFT code, r²SCAN single point with band energies (6 atoms, 250 k-points, bands at 4 k-points): 9 s on 4 vCPUs (AMD EPYC).", "Our DFT code, r²SCAN DFPT Γ-point phonons, permittivity and Born charges with their ground state (6 atoms, 240 k-points, further k-points of its own for the field's response): 31 s on 16 vCPUs (AMD EPYC).", "pydefect, finite-size charge corrections, 12 runs: 2 to 3 s each on 4 vCPUs (AMD EPYC), summing to 25 s.", "Our DFT code, HSE06 single point of the perfect supercell for the step to the valence-band top (60 atoms, 1 k-point): 11 s on 16 vCPUs (Intel Xeon).", "Our DFT code, HSE06 single point with band edges for the step to the valence-band top (6 atoms, 210 k-points): 7 s on 16 vCPUs (Intel Xeon).", "Its runs, timed or not, include those on the perfect crystal, and the semilocal search for the defect's structures."]}}